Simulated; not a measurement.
{"series": "Core levels of the products of the adsorption of the compounds MMe3 on Si₀.₅Ge₀.₅(100), with OH on each dimer's Si and H on its Ge, on alternate sides of the row", "what_changes": "the central atom M", "about": "These values are gathered from the members' own records, and the series may have further members that aren't given here. A pair of members is compared in the methods that have both. The methods disagree on it if two put it in opposite orders, each by more than any stated margin, and it's otherwise too close to tell if one is within that margin. Signs are counted likewise. A percentage is null where the mean size is within the margin. Agreement between methods doesn't show that they're right.", "quantities": [{"quantity": "shift of the named atom's line from the free molecule's, in eV", "methods_and_checks": ["Plane-wave PAW DFT in VASP 6.6.1, as the difference of total energies with and without a core hole, corrected on a surface for the hole's periodic images. Each functional takes the same structure, which r²SCAN+rVV10 in our DFT code relaxed, mostly from a learned potential's proposal. Each element's binding energies are tied to one measured line, so the functionals' agreement on their size shows little, and it's their changes between members that test them. The runs have a frozen core, and on our test molecules r²SCAN's 2p shifts of Al, Si, P and S were on average 6 to 7% larger than all-electron PySCF's, by up to 0.6 eV, and some metals' were off by as large a share or more. A small shift whose initial- and final-state parts nearly cancel can be off by a larger one. A member with unlike atoms of an element gives the sort that its note names. Unless the quantity names an element, that atom can be of another element from one member to the next, as the one that binds comes first. Outside metals each face has its own zero, its vacuum level, so a change of binding energy between faces includes that of their potentials, and spectra wouldn't show it as it stands. Members can differ in their site and coverage, and their own records have the known errors."], "members": [{"member": "AlMe3", "note": "2p3/2 of Al in C2H6Al, bonded to 2 C, and to O of the surface; counted from free AlMe3's Al bonded to 3 C; its sort is unchecked against measurements", "r²SCAN": -1.52, "HSE06": -1.48, "PBEsol": -1.61}, {"member": "InMe3", "note": "3d5/2 of In in C2H6In, bonded to 2 C, and to O and Ge of the surface; counted from free InMe3's In bonded to 3 C; its sort is unchecked against measurements", "r²SCAN": -1.67, "HSE06": -1.65, "PBEsol": -1.76}], "agreement": {"margin": 0.1, "all methods": {"on_each_member's_sign": {"agree": 2, "disagree": 0}, "on_each_pair's_order": {"agree": 1, "disagree": 0}}, "HSE06 against r²SCAN": {"on_each_member's_sign": {"agree": 2, "disagree": 0}, "on_each_pair's_order": {"agree": 1, "disagree": 0}, "mean_difference": 0.03, "mean_absolute_difference_as_percent_of_the_mean_size": 1.9, "mean_absolute_difference_in_changes_between_members_as_percent_of_their_mean_size": 13.3}, "PBEsol against r²SCAN": {"on_each_member's_sign": {"agree": 2, "disagree": 0}, "on_each_pair's_order": {"agree": 1, "disagree": 0}, "mean_difference": -0.09, "mean_absolute_difference_as_percent_of_the_mean_size": 5.6, "mean_absolute_difference_in_changes_between_members_as_percent_of_their_mean_size": 0.0}}}, {"quantity": "C 1s binding energy from the clean face's vacuum level, in eV", "methods_and_checks": ["Plane-wave PAW DFT in VASP 6.6.1, as the difference of total energies with and without a core hole, corrected on a surface for the hole's periodic images. Each functional takes the same structure, which r²SCAN+rVV10 in our DFT code relaxed, mostly from a learned potential's proposal. Each element's binding energies are tied to one measured line, so the functionals' agreement on their size shows little, and it's their changes between members that test them. The runs have a frozen core, and on our test molecules r²SCAN's 2p shifts of Al, Si, P and S were on average 6 to 7% larger than all-electron PySCF's, by up to 0.6 eV, and some metals' were off by as large a share or more. A small shift whose initial- and final-state parts nearly cancel can be off by a larger one. A member with unlike atoms of an element gives the sort that its note names. Unless the quantity names an element, that atom can be of another element from one member to the next, as the one that binds comes first. Outside metals each face has its own zero, its vacuum level, so a change of binding energy between faces includes that of their potentials, and spectra wouldn't show it as it stands. Members can differ in their site and coverage, and their own records have the known errors."], "members": [{"member": "AlMe3", "note": "1s of C in CH3, bonded to 3 H, and to Si of the surface; its sort is unchecked against measurements", "r²SCAN": 288.54, "HSE06": 288.57, "PBEsol": 288.55}, {"member": "InMe3", "note": "1s of C in CH3, bonded to 3 H, and to Si of the surface; its sort is unchecked against measurements", "r²SCAN": 288.33, "HSE06": 288.38, "PBEsol": 288.31}], "agreement": {"margin": 0.1, "all methods": {"on_each_member's_sign": {"agree": 2, "disagree": 0}, "on_each_pair's_order": {"agree": 1, "disagree": 0}}, "HSE06 against r²SCAN": {"on_each_member's_sign": {"agree": 2, "disagree": 0}, "on_each_pair's_order": {"agree": 1, "disagree": 0}, "mean_difference": 0.04, "mean_absolute_difference_as_percent_of_the_mean_size": 0.0, "mean_absolute_difference_in_changes_between_members_as_percent_of_their_mean_size": 9.5}, "PBEsol against r²SCAN": {"on_each_member's_sign": {"agree": 2, "disagree": 0}, "on_each_pair's_order": {"agree": 1, "disagree": 0}, "mean_difference": -0.005, "mean_absolute_difference_as_percent_of_the_mean_size": 0.0, "mean_absolute_difference_in_changes_between_members_as_percent_of_their_mean_size": 14.3}}}, {"quantity": "shift from the substrate's own line, of a surface atom that the species has changed, in eV", "methods_and_checks": ["Plane-wave PAW DFT in VASP 6.6.1, as the difference of total energies with and without a core hole, corrected on a surface for the hole's periodic images. Each functional takes the same structure, which r²SCAN+rVV10 in our DFT code relaxed, mostly from a learned potential's proposal. Each element's binding energies are tied to one measured line, so the functionals' agreement on their size shows little, and it's their changes between members that test them. The runs have a frozen core, and on our test molecules r²SCAN's 2p shifts of Al, Si, P and S were on average 6 to 7% larger than all-electron PySCF's, by up to 0.6 eV, and some metals' were off by as large a share or more. A small shift whose initial- and final-state parts nearly cancel can be off by a larger one. A member with unlike atoms of an element gives the sort that its note names. Unless the quantity names an element, that atom can be of another element from one member to the next, as the one that binds comes first. Outside metals each face has its own zero, its vacuum level, so a change of binding energy between faces includes that of their potentials, and spectra wouldn't show it as it stands. Members can differ in their site and coverage, and their own records have the known errors."], "members": [{"member": "AlMe3", "note": "2p3/2 of surface Si bonded to Si and 2 Ge, and to C of the species; its sort is unchecked against measurements", "r²SCAN": 0.27, "HSE06": 0.27, "PBEsol": 0.24}, {"member": "InMe3", "note": "2p3/2 of surface Si bonded to O, Si and Ge, and to C of the species; its sort is unchecked against measurements", "r²SCAN": 0.99, "HSE06": 0.96, "PBEsol": 0.84}], "agreement": {"margin": 0.1, "all methods": {"on_each_member's_sign": {"agree": 2, "disagree": 0}, "on_each_pair's_order": {"agree": 1, "disagree": 0}}, "HSE06 against r²SCAN": {"on_each_member's_sign": {"agree": 2, "disagree": 0}, "on_each_pair's_order": {"agree": 1, "disagree": 0}, "mean_difference": -0.015, "mean_absolute_difference_as_percent_of_the_mean_size": 2.4, "mean_absolute_difference_in_changes_between_members_as_percent_of_their_mean_size": 4.2}, "PBEsol against r²SCAN": {"on_each_member's_sign": {"agree": 2, "disagree": 0}, "on_each_pair's_order": {"agree": 1, "disagree": 0}, "mean_difference": -0.09, "mean_absolute_difference_as_percent_of_the_mean_size": 14.3, "mean_absolute_difference_in_changes_between_members_as_percent_of_their_mean_size": 16.7}}}]}